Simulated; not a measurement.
{"title": "The resistivity that dilute Zr adds to CuAl2", "method": "Plane-wave PAW DFT in our DFT code, at 570 eV with a Fermi–Dirac smearing of 0.1 eV. In a small cell of 96 sites, r²SCAN relaxed each defect from one or more shaken starts with no symmetry, and the lowest end was searched for lower electronic and magnetic states in each functional but LAK, which is run without spin, and only where r²SCAN finds no moment. A moment that gains under 0.01 eV is dropped. That form, and up to two within 0.2 eV of it, were then relaxed with their symmetry held in a large cell of 192 sites at the crystal's own lattice, which chose between them. The resistivity is that of a lone defect in the infinite metal, to all orders in the large cell's self-consistent potential (on 3×3×3 k-points), and is averaged over its equivalent sites and orientations. One at.% is one defect for each 100 of the crystal's atoms. PBEsol, RPBE and LAK take the same structure, scaled to their own volume of the crystal. It's the cold, dilute limit, with no phonons, clusters or Kondo effect, and with no spin–orbit coupling unless that is named.", "our tests": "In our r²SCAN tests on about ten symmetric defects in six good metals, a denser mesh or a smearing of 0.04 eV changed the resistivity by at most 2%, and a cell of half the size by at most 4% (or 5% for one very weak scatterer). On 28 impurities' places, about twice as many fresh starts of the same kinds found nothing lower by more than about 0.01 eV, but other kinds of start often did. The functionals' spread is no bound on the error. Where H, B, C, N, O, F, P, S, Cl or Ar stands for a host atom, it was also searched from farther off that site. That found a lower form or pair at about one site in five, as their records say. Other guests had that search only in a few roomy hosts. About 600 of the searched sites also had a wider search in VASP, which led to a still lower form or pair at about 4% of them, so some of the rest probably have one too.", "lab check": "This method passed its lab check on elemental metals. The main method differed from the measured residual resistivities of 67 solutes and vacancies, in 12 elemental metals, by 30% on average, where our limit for passing is 35%. The 6 vacancies were off by a factor of 1.6 on average (5 too high), and the 12 solutes in cobalt by a factor of 1.6 on average (11 too low). The worst was a magnetic solute, too low by a factor of 4.9 in r²SCAN, but within a quarter in three other functionals. The main method differed from 6 less certain values, among them Ru's only two, by a factor of 2.3 on average. We found no measurement for Rh, Ir or a compound.", "host": {"formula": "CuAl2", "structure": "θ phase", "space group": "I4/mcm (140)", "a, b and c in r²SCAN, Å": [6.001, 6.001, 4.8]}, "defects": [{"defect": "Zr bound to a vacancy on the Cu site", "the added resistivity in the dilute limit, in µΩ·cm per at.%, as a mean over directions": {"r²SCAN": 16.2, "PBEsol": 15.0, "RPBE": 14.2, "LAK": 16.3}, "the methods' range, as % of their mean": 14, "that resistivity along each axis, in r²SCAN": {"a": 16.6, "c": 15.4}, "that resistivity from the small cell, in r²SCAN": {"relaxed": 16.1, "with the host's atoms left on their sites": 18.4}, "the relaxed defect, in r²SCAN": {"nearest atoms' distances from it, Å (and those of their sites in the perfect crystal)": ["2 Cu at 2.63 (2.54)", "2 Al at 2.65 (1.92)", "2 Al at 2.71 (2.44)", "2 Al at 2.88 (2.92)", "2 Al at 3.10 (3.29)", "1 Cu at 3.20 (3.40)"], "largest move of a host atom, Å": 0.77, "distance from the site's middle, Å": 0.84, "swelling of the crystal at a fixed number of sites, Å³, from the stress": 21.1}, "search": {"starts": 1}, "doubts": ["Some of these results are doubtful; see the notes after them."], "notes_on_the_results": {"doubts": ["A host atom has moved 0.77 Å from its site, so the name says only how the defect began, and the method is less reliable for it.", "Even the large cell's outer half moves by 0.03 Å (rms), where under 0.01 is usual, so the defect's resistivity and energy may depend on the cell.", "In r²SCAN it lies 1.7 eV above two separate defects, Zr bound to a vacancy on the Al site and Al on the Cu site, so it's probably only metastable against parting into those."]}}, {"defect": "Zr bound to a vacancy on the Al site", "the added resistivity in the dilute limit, in µΩ·cm per at.%, as a mean over directions": {"r²SCAN": 12.3, "PBEsol": 11.7, "RPBE": 11.2, "LAK": 12.3}, "the methods' range, as % of their mean": 9, "that resistivity along each axis, in r²SCAN": {"a": 12.9, "c": 11.1}, "that resistivity from the small cell, in r²SCAN": {"relaxed": 12.2, "with the host's atoms left on their sites": 13.9}, "the relaxed defect, in r²SCAN": {"nearest atoms' distances from it, Å (and those of their sites in the perfect crystal)": ["1 Al at 2.79 (2.01)", "4 Cu at 2.86 (2.84)", "4 Al at 2.92 (2.83)", "2 Al at 3.04 (2.97)", "2 Al at 3.13 (3.28)"], "largest move of a host atom, Å": 0.77, "distance from the site's middle, Å": 0.69, "swelling of the crystal at a fixed number of sites, Å³, from the stress": 8.1}, "search": {"starts": 1}, "doubts": ["Some of these results are doubtful; see the notes after them."], "notes_on_the_results": {"doubts": ["A host atom has moved 0.77 Å from its site, so the name says only how the defect began, and the method is less reliable for it."]}}], "where it sits": {"about": "Each place's energy over the lowest one's, in eV, with any host atom that it replaces returned to the crystal. Vibrations are left out, and this doesn't say how much dissolves. The energies depend on the host's chemical potentials, and are given at the two outer bounds, where one of its own point defects costs nothing. A compound that forms a second phase first can stop an eV or more short of either. A functional is left out if those defects lack it, or if in it they would form by themselves. A place that is lowest at both bounds is lowest at any composition, and otherwise these don't settle it.", "at the bound that is rich in Cu": {"bound to a vacancy on the Cu site": {"r²SCAN": 3.03, "PBEsol": 2.79, "RPBE": 2.49}, "bound to a vacancy on the Al site": {"r²SCAN": 0.0, "PBEsol": 0.0, "RPBE": 0.0}}, "at the bound that is rich in Al": {"bound to a vacancy on the Cu site": {"r²SCAN": 1.7, "PBEsol": 1.45, "RPBE": 1.36}, "bound to a vacancy on the Al site": {"r²SCAN": 0.0, "PBEsol": 0.0, "RPBE": 0.0}}, "halfway between those": {"bound to a vacancy on the Cu site": {"r²SCAN": 2.36, "PBEsol": 2.12, "RPBE": 1.92}, "bound to a vacancy on the Al site": {"r²SCAN": 0.0, "PBEsol": 0.0, "RPBE": 0.0}}}, "series": ["The resistivity of Zr in place of an atom in conductors for wiring", "The resistivity of foreign atoms on the Cu site of CuAl2", "The resistivity of foreign atoms on the Al site of CuAl2"], "structures, in r²SCAN": {"crystal": {"primitive vectors, Å": [[0.0, 0.0, -4.8004], [3.0007, -3.0007, -2.4002], [-3.0007, -3.0007, 2.4002]], "atoms, Å": ["Cu 0 0 -1.2001", "Cu 0 0 -3.6003", "Al 0.9557 -2.045 -2.4002", "Al -0.9557 -3.9564 -2.4002", "Al -0.9557 -2.045 0", "Al 0.9557 -3.9564 -4.8004"], "supercell, in primitive vectors": [[4, -2, 2], [2, -2, -2], [0, 2, -2]]}, "Zr bound to a vacancy on the Cu site": {"place in the crystal, Å": [0.0, 0.0, -1.2], "nearest atoms, from there": ["Zr 0.594 0.594 0", "Al -0.849 -1.888 1.166", "Al -1.888 -0.849 -1.166", "Cu 0.062 0.03 -2.515", "Cu 0.03 0.062 2.515", "Al 1.039 -1.993 -1.191", "Al -1.993 1.039 1.191", "Al 2.078 -1.211 1.368", "Al -1.211 2.078 -1.368", "Al 0.813 2.546 1.773", "Al 2.546 0.813 -1.773", "Cu 2.861 2.861 0", "Al 3.814 0.869 1.18", "Al 0.869 3.814 -1.18", "Cu -2.941 -2.941 0", "Al -0.897 -3.905 -1.192", "Al -3.905 -0.897 1.192", "Al -3.964 0.946 -1.227", "Al 0.946 -3.964 1.227", "Al -0.937 -2.017 -3.635", "Al -2.017 -0.937 3.635", "Al 2.093 0.923 3.693", "Al 0.923 2.093 -3.693", "Cu -3.116 3.042 -0.023", "Cu 3.042 -3.116 0.023", "Al -2.068 0.948 -3.716", "Al 0.948 -2.068 3.716"]}, "Zr bound to a vacancy on the Al site": {"place in the crystal, Å": [0.956, -2.045, -2.4], "nearest atoms, from there": ["Zr -0.489 -0.489 0", "Cu -1.002 2.054 1.206", "Cu -1.002 2.054 -1.206", "Cu 2.054 -1.002 -1.206", "Cu 2.054 -1.002 1.206", "Al 1.005 1.005 2.312", "Al 1.005 1.005 -2.312", "Al 2.951 1.04 0", "Al 1.04 2.951 0", "Al -1.909 0.02 2.496", "Al 0.02 -1.909 -2.496", "Al -1.909 0.02 -2.496", "Al 0.02 -1.909 2.496", "Al 1.142 -3.051 0", "Al -3.051 1.142 0", "Al -2.459 -2.459 0", "Cu -0.949 -3.938 1.218", "Cu -0.949 -3.938 -1.218", "Cu -3.938 -0.949 1.218", "Cu -3.938 -0.949 -1.218", "Cu -0.958 2.069 -3.622", "Cu 2.069 -0.958 -3.622", "Cu -0.958 2.069 3.622", "Cu 2.069 -0.958 3.622", "Al 4.098 -1.929 0", "Al -1.929 4.098 0"]}}, "run_times": ["r²SCAN relaxation of the perfect crystal in our DFT code (6 atoms): 16 s on 8 vCPUs (AMD EPYC).", "r²SCAN relaxations from several starts, without symmetry, in our DFT code, 2 runs (96 atoms): 1,135 to 1,150 s each on 16 vCPUs (AMD EPYC 9755, Intel Xeon 6975P-C).", "r²SCAN search for lower electronic states in our DFT code, 2 runs (96 atoms): 529 to 730 s each on 16 vCPUs (Intel Xeon).", "PBEsol stresses of the perfect crystal, for its volume, in our DFT code (6 atoms): 25 s on 8 vCPUs (AMD EPYC).", "PBEsol search for lower electronic states in our DFT code, 2 runs (96 atoms): 366 to 390 s each on 16 vCPUs (Intel Xeon).", "RPBE stresses of the perfect crystal, for its volume, in our DFT code (6 atoms): 25 s on 8 vCPUs (AMD EPYC).", "RPBE search for lower electronic states in our DFT code, 2 runs (96 atoms): 274 to 343 s each on 16 vCPUs (Intel Xeon, Intel Xeon 6975P-C).", "r²SCAN relaxation in our DFT code, 2 runs (192 atoms): 261 to 619 s each on 16 vCPUs (Intel Xeon).", "r²SCAN residual resistivity in our DFT code, 6 runs (96 to 192 atoms): 90 to 1,397 s each on 16 vCPUs (AMD EPYC, Intel Xeon, Intel Xeon 6975P-C).", "PBEsol residual resistivity in our DFT code, 2 runs (192 atoms): 210 to 537 s each on 16 vCPUs (AMD EPYC, Intel Xeon Platinum 8375C).", "RPBE residual resistivity in our DFT code, 2 runs (192 atoms): 290 to 387 s each on 16 vCPUs (Intel Xeon).", "LAK stresses of the perfect crystal, for its volume, in our DFT code (6 atoms): 29 s on 8 vCPUs (AMD EPYC).", "LAK residual resistivity in our DFT code, 2 runs (192 atoms): 224 to 582 s each on 16 vCPUs (AMD EPYC, Intel Xeon 6975P-C).", "r²SCAN single point on the perfect supercell in our DFT code, 2 runs (96 to 192 atoms): 13 to 20 s each on 16 vCPUs (AMD EPYC).", "PBEsol single point on the perfect supercell in our DFT code (192 atoms): 22 s on 16 vCPUs (AMD EPYC).", "RPBE single point on the perfect supercell in our DFT code (192 atoms): 16 s on 16 vCPUs (AMD EPYC).", "r²SCAN stresses of the perfect crystal, for its volume, in our DFT code (6 atoms): 40 s on 8 vCPUs (AMD EPYC)."]}